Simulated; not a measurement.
{"formula": "Y5RuRh4", "space_group": "P4/mmm", "property": "Bader charges", "method": {"name": "r²SCAN, with Bader's analysis of the density", "program": "our DFT code", "known_error": "In our tests on over 100 crystals, our DFT code's and VASP's mean charges of an element differed by 0.01 e in the median, and by about 0.3 e at most, in perchlorates, where our DFT code's match a calculation with all the electrons."}, "notes": ["Sites are numbered by element in the order of the structure's list, and are given only where an element's atoms differ by 0.05 e or more.", "A Bader charge is not an oxidation state: in a salt it's usually smaller, and in an alloy it also counts how the atoms share the space.", "Our own script averages the atoms' charges, and gives any maximum of the density on a bond between two like atoms of a non-metal or metalloid to those atoms.", "Electrons between the atoms, as in an electride, count as an atom's unless the density has a maximum there."], "structure": {"cell": {"a": 3.415, "c": 17.021}, "sites": [["Y", "1a", 0, 0, 0], ["Y", "2g", 0, 0, 0.201], ["Y", "2g", 0, 0, 0.4022], ["Ru", "1d", 0.5, 0.5, 0.5], ["Rh", "2h", 0.5, 0.5, 0.1], ["Rh", "2h", 0.5, 0.5, 0.2986]], "relaxed_in": "r²SCAN", "starting_structure": "a calculated one from the Alexandria database"}, "values": {"mean_charges_e": {"Y": 1.59, "Ru": -1.62, "Rh": -1.58}, "charges_of_unlike_sites_e": {"Y1": 1.61, "Y2": 1.61, "Y3": 1.56}, "mean_basin_volumes_Å3": {"Y": 14.5, "Ru": 25.2, "Rh": 25.2}}, "ground_state": {"method": "r²SCAN", "program": "our DFT code", "energy_above_hull_meV_per_atom": 4, "magnetic_order": "none"}, "run_times": {"this_property": ["Our DFT code, r²SCAN single point with Bader charges (10 atoms, 400 k-points): 26 s on 4 vCPUs (AMD EPYC)."]}}